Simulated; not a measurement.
{"material": "Au(001) on Si₃N₄(10−10) (β-silicon nitride structure)", "family": "metal films on covalent crystals", "design": {"metal": "Au(001)", "substrate": "Si3N4(10-10)"}, "interface": "Au(001) on Si₃N₄(10−10) (β-silicon nitride structure)", "metal_structure": "fcc", "model": "A clean film on a clean face, at 0 K. It is strained to a common cell with at least six of its atoms to a layer, and never to a smaller one or a multiple of that, even where the two lattices match, so it usually meets the face at many different sites. The work of adhesion is the work to part them, or twice the metal's surface energy if that is less. The contact angle follows from it by the Young–Dupré equation.", "method": "r²SCAN+rVV10 with PAW at 450 eV, in the DFT code. The learned potential PET-MAD searched for the face's reconstruction and the film's placing, and DFT relaxed the lowest that it found, with the ceramic's lower half held and the film's outer layers rigid. There is no dipole correction. Each material's crystal and surface energy, and an insulator's band edges, were calculated once beforehand, and aren't among this design's timed runs.", "check_against_measurements": {"summary": "This method failed its check. The work of adhesion was compared with published wetting, mostly read at second hand. Nearly all is of liquid drops, whose works were divided by 0.78, the median ratio of the liquids' measured tensions to the calculated surface energies. On 27 pairs, changes were 0.65 J/m² off, where 0.45 was allowed and predicting none gives 0.61, and the values were 0.7 J/m² too high on average, perhaps because the measured faces were oxidised. Changes of metal on one crystal were 0.44 off, against 0.70, and changes of crystal 0.92, against 0.36. The angle was not scored, and the height and the barrier are unchecked. Only six of the listed crystals were compared, and no film of Sb, Bi or a compound.", "properties": {}}, "work_of_adhesion_J_per_m2": 1.83, "work_to_part_J_per_m2": 1.83, "work_to_part_before_sides_relax_J_per_m2": 2.76, "work_to_part_by_PET_MAD_J_per_m2": 1.3, "given_back_as_sides_relax_J_per_m2": {"film": 0.17, "ceramic": 0.76}, "contact_angle_degrees": 72, "metal_surface_energy_J_per_m2": 1.39, "ceramic_surface_energy_mean_of_both_faces_J_per_m2": 2.86, "first_layer_above_highest_ceramic_atom_angstrom": 2.03, "first_layer_to_nearest_ceramic_atom": {"Au–Si": {"least_angstrom": 2.35, "mean_angstrom": 2.83, "film_atoms": 8, "film_atoms_near_the_least": 4, "near_means_within_angstrom": 0.35}, "Au–N": {"least_angstrom": 2.12, "mean_angstrom": 2.67, "film_atoms": 8, "film_atoms_near_the_least": 3, "near_means_within_angstrom": 0.35}}, "in_the_top_angstrom_of_a_cell_of_the_bare_face": "3 N and 3 Si", "area_angstrom2": 66.2, "film_principal_strains": [0.0518, -0.0645], "angle_as_laid_between_film_shortest_in_plane_bond_and_face_shortest_repeat_degrees": 20.5, "k_mesh": [4, 3, 1], "electron_barrier_with_HSE06_edges_eV": 4.03, "ceramic_HSE06_gap_on_its_mesh_eV": 5.77, "barrier_range_over_the_middle_atoms_eV": 1.0, "barrier_definition": "The bulk's HSE06 conduction edge, lined up on the electrostatic potential at the slab's middle atoms, less the slab's r²SCAN+rVV10 Fermi level. The range is the span of those atoms' line-ups. That span is between single sites of a thin, relaxed slab, and isn't the mean's error. In 173 test designs the innermost atoms alone moved the mean by at most about 0.25 eV.", "bulk_HSE06_and_r2SCAN_edges_seconds_on_16_CPUs": 40, "structure_relaxed_by_PET_MAD": {"cell_angstrom": [[-7.595, 2.904, 0.0], [0.0, -8.712, 0.0], [0.0, 0.0, 31.005]], "elements": ["Si", "Si", "Si", "N", "N", "N", "N", "N", "N", "N", "N", "N", "Si", "Si", "Si", "Si", "Si", "Si", "N", "N", "N", "N", "N", "N", "Si", "Si", "Si", "Si", "Si", "Si", "N", "N", "N", "N", "N", "N", "N", "N", "N", "Si", "Si", "Si", "Si", "Si", "Si", "N", "N", "N", "N", "N", "N", "N", "N", "N", "Si", "Si", "Si", "Si", "Si", "Si", "N", "N", "N", "N", "N", "N", "Si", "Si", "Si", "Si", "Si", "Si", "N", "N", "N", "N", "N", "N", "N", "N", "N", "Si", "Si", "Si", "Au", "Au", "Au", "Au", "Au", "Au", "Au", "Au", "Au", "Au", "Au", "Au", "Au", "Au", "Au", "Au", "Au", "Au", "Au", "Au", "Au", "Au", "Au", "Au", "Au", "Au", "Au", "Au", "Au", "Au", "Au", "Au"], "positions_angstrom": [[-6.897, -5.082, 6.013], [-6.897, -2.178, 6.013], [-6.897, 0.726, 6.013], [-3.353, -3.631, 5.623], [-3.353, -0.727, 5.623], [-3.353, -6.535, 5.623], [-6.223, -3.63, 5.5], [-6.223, -0.726, 5.5], [-6.223, 2.178, 5.5], [-0.947, -5.082, 6.26], [-0.947, -2.178, 6.26], [-0.947, -7.986, 6.26], [-1.952, -3.63, 6.452], [-1.952, -0.726, 6.452], [-1.952, -6.534, 6.452], [-4.714, -3.63, 6.474], [-4.714, -0.726, 6.474], [-4.714, -6.534, 6.474], [-5.263, -5.082, 7.446], [-5.263, -2.178, 7.446], [-5.263, 0.726, 7.446], [-2.349, -3.63, 8.165], [-2.349, -0.726, 8.165], [-2.349, -6.534, 8.165], [-2.426, -5.082, 9.063], [-2.426, -2.178, 9.063], [-2.426, 0.726, 9.063], [-5.419, -5.082, 9.233], [-5.419, -2.178, 9.233], [-5.419, 0.726, 9.233], [-6.279, -3.63, 9.655], [-6.279, -0.726, 9.655], [-6.279, 2.178, 9.655], [-1.037, -5.082, 10.09], [-1.037, -2.178, 10.09], [-1.037, -7.986, 10.09], [-3.875, -5.082, 10.01], [-3.875, -2.178, 10.01], [-3.875, 0.726, 10.01], [-0.212, -3.63, 10.495], [-0.212, -0.726, 10.495], [-0.212, -6.534, 10.495], [-3.641, -5.082, 11.736], [-3.64, -2.18, 11.737], [-3.641, 0.725, 11.737], [-7.604, -0.726, 12.208], [-7.604, 2.18, 12.21], [-7.603, -3.627, 12.209], [-2.817, -3.63, 12.215], [-2.817, -0.728, 12.213], [-2.816, -6.533, 12.206], [-5.208, -5.084, 12.442], [-5.208, -2.18, 12.441], [-5.208, 0.727, 12.443], [-6.032, -3.632, 12.916], [-6.033, -0.726, 12.912], [-6.035, 2.178, 12.92], [-1.404, -3.632, 13.249], [-1.406, -0.727, 13.248], [-1.408, -6.532, 13.242], [-1.452, -5.086, 14.2], [-1.433, -2.182, 14.2], [-1.456, -7.98, 14.188], [-6.204, -3.634, 14.624], [-6.215, -0.729, 14.617], [-6.222, 2.18, 14.629], [-6.289, -5.08, 15.593], [-6.268, -2.179, 15.575], [-6.299, 0.72, 15.586], [-1.544, -5.081, 15.955], [-1.535, -2.176, 15.956], [-1.555, -7.984, 15.937], [-2.42, -3.63, 16.383], [-2.412, -0.726, 16.35], [-2.417, -6.531, 16.416], [-4.791, -5.073, 16.516], [-4.803, -2.178, 16.531], [-4.788, 0.712, 16.458], [0.006, -5.072, 16.604], [-0.004, -2.178, 16.65], [-0.026, -7.984, 16.613], [-4.009, -3.618, 17.018], [-3.997, -0.728, 16.946], [-4.033, -6.548, 16.949], [-2.664, -3.224, 19.217], [-7.359, -2.078, 18.722], [-5.27, -3.98, 19.304], [-4.761, -6.813, 19.263], [-3.659, -0.629, 19.308], [-2.124, -6.088, 19.358], [-7.632, -5.167, 18.757], [-7.523, 0.736, 18.845], [-1.634, -1.398, 21.201], [-5.747, 0.038, 21.224], [-4.561, -2.386, 21.435], [-3.676, -5.024, 21.447], [-2.785, -7.672, 21.47], [-8.356, -1.048, 21.21], [-7.452, -3.57, 21.214], [-6.619, -6.112, 21.261], [-2.727, -3.216, 23.455], [-6.525, -1.764, 23.455], [-5.575, -4.305, 23.455], [-4.626, -6.846, 23.455], [-3.677, -0.675, 23.455], [-1.778, -5.757, 23.455], [-8.424, -5.394, 23.455], [-7.474, 0.777, 23.455], [-1.778, -1.401, 25.505], [-5.575, 0.051, 25.505], [-4.626, -2.49, 25.505], [-3.677, -5.031, 25.505], [-2.727, -7.572, 25.505], [-8.424, -1.038, 25.505], [-7.474, -3.579, 25.505], [-6.525, -6.12, 25.505]]}, "structure_relaxed_by_DFT": {"cell_angstrom": [[-7.595, 2.904, 0.0], [0.0, -8.712, 0.0], [0.0, 0.0, 31.005]], "elements": ["Si", "Si", "Si", "N", "N", "N", "N", "N", "N", "N", "N", "N", "Si", "Si", "Si", "Si", "Si", "Si", "N", "N", "N", "N", "N", "N", "Si", "Si", "Si", "Si", "Si", "Si", "N", "N", "N", "N", "N", "N", "N", "N", "N", "Si", "Si", "Si", "Si", "Si", "Si", "N", "N", "N", "N", "N", "N", "N", "N", "N", "Si", "Si", "Si", "Si", "Si", "Si", "N", "N", "N", "N", "N", "N", "Si", "Si", "Si", "Si", "Si", "Si", "N", "N", "N", "N", "N", "N", "N", "N", "N", "Si", "Si", "Si", "Au", "Au", "Au", "Au", "Au", "Au", "Au", "Au", "Au", "Au", "Au", "Au", "Au", "Au", "Au", "Au", "Au", "Au", "Au", "Au", "Au", "Au", "Au", "Au", "Au", "Au", "Au", "Au", "Au", "Au", "Au", "Au"], "positions_angstrom": [[-6.897, -5.082, 6.013], [-6.897, -2.178, 6.013], [-6.897, 0.726, 6.013], [-3.353, -3.631, 5.623], [-3.353, -0.727, 5.623], [-3.353, -6.535, 5.623], [-6.223, -3.63, 5.5], [-6.223, -0.726, 5.5], [-6.223, 2.178, 5.5], [-0.947, -5.082, 6.26], [-0.947, -2.178, 6.26], [-0.947, -7.986, 6.26], [-1.952, -3.63, 6.452], [-1.952, -0.726, 6.452], [-1.952, -6.534, 6.452], [-4.714, -3.63, 6.474], [-4.714, -0.726, 6.474], [-4.714, -6.534, 6.474], [-5.263, -5.082, 7.446], [-5.263, -2.178, 7.446], [-5.263, 0.726, 7.446], [-2.349, -3.63, 8.165], [-2.349, -0.726, 8.165], [-2.349, -6.534, 8.165], [-2.426, -5.082, 9.063], [-2.426, -2.178, 9.063], [-2.426, 0.726, 9.063], [-5.419, -5.082, 9.233], [-5.419, -2.178, 9.233], [-5.419, 0.726, 9.233], [-6.279, -3.63, 9.655], [-6.279, -0.726, 9.655], [-6.279, 2.178, 9.655], [-1.037, -5.082, 10.09], [-1.037, -2.178, 10.09], [-1.037, -7.986, 10.09], [-3.875, -5.082, 10.01], [-3.875, -2.178, 10.01], [-3.875, 0.726, 10.01], [-0.212, -3.63, 10.495], [-0.212, -0.726, 10.495], [-0.212, -6.534, 10.495], [-3.636, -5.081, 11.733], [-3.636, -2.178, 11.734], [-3.636, 0.727, 11.734], [-7.597, -0.727, 12.206], [-7.597, 2.179, 12.208], [-7.596, -3.628, 12.207], [-2.81, -3.63, 12.205], [-2.811, -0.727, 12.205], [-2.81, -6.532, 12.199], [-5.204, -5.082, 12.438], [-5.204, -2.178, 12.438], [-5.205, 0.729, 12.438], [-6.027, -3.631, 12.912], [-6.028, -0.724, 12.909], [-6.029, 2.18, 12.916], [-1.4, -3.63, 13.235], [-1.402, -0.727, 13.234], [-1.403, -6.531, 13.228], [-1.448, -5.084, 14.182], [-1.43, -2.18, 14.184], [-1.45, -7.98, 14.172], [-6.209, -3.632, 14.62], [-6.216, -0.725, 14.613], [-6.221, 2.183, 14.624], [-6.295, -5.079, 15.589], [-6.274, -2.176, 15.571], [-6.299, 0.724, 15.582], [-1.56, -5.078, 15.927], [-1.551, -2.176, 15.933], [-1.573, -7.99, 15.912], [-2.445, -3.629, 16.339], [-2.434, -0.728, 16.315], [-2.44, -6.532, 16.366], [-4.804, -5.074, 16.517], [-4.816, -2.172, 16.53], [-4.798, 0.716, 16.462], [-0.014, -5.072, 16.589], [-0.02, -2.178, 16.635], [-0.045, -7.988, 16.6], [-4.023, -3.615, 17.021], [-4.005, -0.725, 16.968], [-4.04, -6.543, 16.968], [-2.689, -3.249, 19.178], [-7.372, -2.087, 18.697], [-5.307, -3.979, 19.248], [-4.805, -6.837, 19.252], [-3.653, -0.638, 19.294], [-2.18, -6.128, 19.172], [-7.666, -5.2, 18.727], [-7.544, 0.714, 18.813], [-1.622, -1.405, 21.108], [-5.78, 0.033, 21.133], [-4.592, -2.397, 21.355], [-3.658, -5.029, 21.327], [-2.745, -7.658, 21.365], [-8.38, -1.058, 21.131], [-7.506, -3.578, 21.106], [-6.62, -6.098, 21.191], [-2.728, -3.213, 23.31], [-6.526, -1.761, 23.31], [-5.576, -4.302, 23.31], [-4.627, -6.843, 23.31], [-3.678, -0.672, 23.31], [-1.779, -5.754, 23.31], [-8.425, -5.391, 23.31], [-7.475, 0.78, 23.31], [-1.779, -1.398, 25.36], [-5.576, 0.054, 25.36], [-4.627, -2.487, 25.36], [-3.678, -5.028, 25.36], [-2.728, -7.569, 25.36], [-8.425, -1.035, 25.36], [-7.475, -3.576, 25.36], [-6.526, -6.117, 25.36]]}, "notes_on_the_results": {"warnings": ["The ceramic's top, from which the height is taken, is at its highest Si, and 0.31 Å above the bare face's. Of the atoms in its outer 1 Å, 6 of 9 Si have risen by 0.12 to 0.82 Å, 3 of 9 N have risen by 0.23 to 0.37 Å, 3 of 9 Si have sunk by 0.13 to 0.18 Å and 3 of 9 N have sunk by 0.17 to 0.24 Å. The rest have kept their heights within 0.1 Å."]}, "run_times": ["search of a film's placings with PET-MAD (116 atoms): 164 s on 16 vCPUs (AMD EPYC).", "r²SCAN+rVV10 relaxation of a slab, 5 runs (32 to 116 atoms): 84 to 928 s each on 16 vCPUs (AMD EPYC, Intel Xeon).", "r²SCAN+rVV10 levels of a slab (116 atoms): 174 s on 16 vCPUs (Intel Xeon)."]}